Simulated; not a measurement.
{"material": "amorphous Ga₀.₅Y₀.₅O₁.₂₉N₀.₁₄ on GaN", "family": "amorphous insulators on GaN and silicon carbide", "design": {"channel": "GaN", "host": "Ga", "guest": "Y", "share": 0.5, "nitrogen": 0.1}, "what": "one cell of amorphous Ga₀.₅Y₀.₅O₁.₂₉N₀.₁₄", "formula": "Ga23Y23N6O60", "method": "Quenched from the melt with the learned potential PET-MAD, which also gave the vibrations, and relaxed with its cell in r²SCAN (our DFT code). The gap with vibrations is from one snapshot, so its difference from the gap at rest is noisy. A gap is at Γ. It passes over one filled level for every 20 anions, and up to as many empty ones that are spread over fewer than ten atoms. The optical permittivity is from r²SCAN in VASP.", "check_against_measurements": {"summary": "Barriers for holes were compared with 18 photoemission values from three groups, mostly of simple oxides on GaN. A change of insulator within one group's values was 0.63 eV off, against 1.03 eV for predicting no change, but among the metal oxides alone it was hardly better than predicting no change. Barriers for electrons failed the same check (1.6 eV off, no better than no change), and oxynitrides, the interface's own dipole and the other properties are unchecked.", "properties": {"barrier for holes": {"bar": "missed, with an error in a change of 0.63 eV, where 0.5 was allowed and predicting no change gives 1.03", "least_change_taken_as_resolved": "0.65 eV"}}, "failed": {"barrier for electrons": "an error in a change of 1.63 eV, against a bar of 0.50 and 1.60 for predicting no change"}}, "known_limit": "Against 12 measured cases on GaN and SiC, ten of this method's conduction edges were within about 0.8 eV, as often high as low. MgO's was about 3 eV too low, and that of an oxide of Al and Ti 1.5 eV too high. So a change in the barrier for electrons between insulators was no better than predicting none.", "caveats": ["By our own rule, a cell is partly crystallised if its cations' strongest Bragg peak is over half a perfect crystal's. Glassy ones have 0.15 to 0.4 of it, and some lie between.", "The hybrid's gaps of these glasses can miss those of real films by about 2 eV either way. Silica's is 9.9 eV against a measured 8.9 (Afanas'ev and Stesmans, 2000), and MgO's barriers on GaN are 2.3 eV for holes and 0.1 for electrons, against a measured 1.2 and 2.8 (Supardan and colleagues, 2019)."], "quench_ps": 13.8, "partly_crystallised": false, "density_g_cm3": 5.018, "optical_permittivity_zz": 3.777, "gap_ev": {"r2scan": 3.165, "hse06": 4.101, "dielectric_dependent_pbe0": 4.955, "dielectric_dependent_pbe0_with_vibrations": 4.719}, "cations": {"Ga": {"anions_around": 4.174, "median_bond_angstrom": 1.883}, "Y": {"anions_around": 6.304, "median_bond_angstrom": 2.296}}, "largest_force_left_ev_angstrom": 0.026, "structure_from_learned_potential": {"lattice_angstrom": [[11.704, 0.0, 0.0], [0.0, 11.704, 0.0], [0.0, 0.0, 11.704]], "sites_fractional": [["O", 0.6914, 0.3365, 0.6821], ["O", 0.6879, 0.7324, 0.099], ["O", 0.3186, 0.9601, 0.2688], ["O", 0.5693, 0.1565, 0.5957], ["Ga", 0.1157, 0.4765, 0.3815], ["Ga", 0.6894, 0.1218, 0.6929], ["Ga", 0.8801, 0.6006, 0.2858], ["Ga", 0.1707, 0.9501, 0.3411], ["O", 0.4883, 0.5995, 0.1491], ["Y", 0.9398, 0.2446, 0.7584], ["N", 0.2034, 0.5436, 0.2685], ["Y", 0.4282, 0.0177, 0.6069], ["Y", 0.4666, 0.5291, 0.9677], ["O", 0.8575, 0.9514, 0.0957], ["O", 0.9109, 0.0569, 0.3659], ["Y", 0.5706, 0.26, 0.1032], ["Ga", 0.9365, 0.0167, 0.2107], ["O", 0.9873, 0.7355, 0.5658], ["N", 0.984, 0.1734, 0.1723], ["Ga", 0.1309, 0.0542, 0.5721], ["O", 0.728, 0.1648, 0.0684], ["Ga", 0.1379, 0.6222, 0.146], ["O", 0.3426, 0.2986, 0.3664], ["Ga", 0.7904, 0.3099, 0.5599], ["O", 0.9687, 0.7837, 0.9202], ["O", 0.1345, 0.5812, 0.9973], ["Ga", 0.0271, 0.1797, 0.3385], ["Y", 0.6326, 0.5172, 0.6451], ["O", 0.4959, 0.4101, 0.553], ["O", 0.3483, 0.9014, 0.9478], ["O", 0.1675, 0.2864, 0.9953], ["O", 0.6257, 0.1459, 0.8353], ["O", 0.3127, 0.3332, 0.6815], ["Ga", 0.7296, 0.732, 0.4323], ["O", 0.3815, 0.4057, 0.0982], ["O", 0.5631, 0.3662, 0.2696], ["O", 0.902, 0.3042, 0.9473], ["O", 0.7518, 0.8025, 0.8873], ["O", 0.9823, 0.5662, 0.4043], ["Y", 0.225, 0.2333, 0.8071], ["Y", 0.4659, 0.037, 0.8977], ["Y", 0.5057, 0.2856, 0.7366], ["O", 0.2938, 0.5932, 0.8272], ["Y", 0.0207, 0.4433, 0.9383], ["O", 0.1159, 0.182, 0.6606], ["N", 0.1566, 0.7985, 0.4003], ["O", 0.0654, 0.3236, 0.3911], ["O", 0.4941, 0.1305, 0.2268], ["Y", 0.7578, 0.0294, 0.9394], ["O", 0.4244, 0.2136, 0.9744], ["Y", 0.9181, 0.5678, 0.6078], ["Ga", 0.7131, 0.4087, 0.2966], ["Y", 0.0381, 0.9403, 0.8443], ["O", 0.7515, 0.5883, 0.4968], ["O", 0.3188, 0.7105, 0.6212], ["O", 0.4236, 0.0959, 0.4326], ["O", 0.7253, 0.3137, 0.4199], ["Y", 0.398, 0.483, 0.2733], ["Ga", 0.0104, 0.7361, 0.4104], ["O", 0.622, 0.783, 0.3263], ["Y", 0.2429, 0.9205, 0.0951], ["Ga", 0.7489, 0.4959, 0.0751], ["O", 0.5172, 0.7012, 0.903], ["Ga", 0.8608, 0.2448, 0.0871], ["O", 0.4964, 0.4678, 0.783], ["O", 0.7469, 0.9773, 0.7124], ["O", 0.0811, 0.3536, 0.7973], ["Y", 0.5269, 0.2654, 0.4362], ["O", 0.8536, 0.5711, 0.9826], ["N", 0.4053, 0.6522, 0.3775], ["O", 0.6223, 0.4309, 0.0143], ["Y", 0.6618, 0.8086, 0.7078], ["Ga", 0.4404, 0.7266, 0.5119], ["O", 0.14, 0.0405, 0.9719], ["O", 0.5963, 0.9475, 0.9989], ["Ga", 0.2643, 0.6985, 0.3206], ["O", 0.9824, 0.6481, 0.175], ["O", 0.7401, 0.8435, 0.5373], ["O", 0.0229, 0.9565, 0.6406], ["Ga", 0.616, 0.7951, 0.9766], ["Ga", 0.6062, 0.6685, 0.2194], ["Y", 0.214, 0.2925, 0.5166], ["Ga", 0.3467, 0.1463, 0.2968], ["Ga", 0.1097, 0.1566, 0.0746], ["Ga", 0.8664, 0.6722, 0.8533], ["O", 0.7783, 0.6316, 0.7276], ["O", 0.3801, 0.13, 0.7566], ["O", 0.8253, 0.1602, 0.6082], ["Y", 0.372, 0.7765, 0.8075], ["Ga", 0.3102, 0.2754, 0.0653], ["O", 0.9188, 0.0788, 0.8497], ["O", 0.1961, 0.4755, 0.5209], ["Y", 0.1599, 0.8013, 0.6062], ["N", 0.7337, 0.5587, 0.2386], ["N", 0.1503, 0.0963, 0.4149], ["O", 0.4784, 0.8781, 0.4941], ["O", 0.2335, 0.7483, 0.1629], ["Ga", 0.1447, 0.6504, 0.8551], ["Y", 0.4969, 0.9442, 0.327], ["O", 0.808, 0.3699, 0.1676], ["O", 0.082, 0.9497, 0.2064], ["O", 0.5393, 0.676, 0.6273], ["Y", 0.8609, 0.98, 0.5495], ["O", 0.8678, 0.757, 0.3403], ["O", 0.251, 0.9624, 0.6103], ["Y", 0.347, 0.5162, 0.6542], ["Y", 0.8707, 0.7696, 0.0796], ["O", 0.0064, 0.5904, 0.7929], ["O", 0.9154, 0.3824, 0.6132], ["O", 0.1703, 0.7966, 0.7993], ["O", 0.2526, 0.1607, 0.1631], ["O", 0.4995, 0.907, 0.7489]]}, "structure_after_r2scan": {"lattice_angstrom": [[11.583, 0.188, 0.243], [0.188, 11.849, 0.205], [0.243, 0.205, 11.326]], "sites_fractional": [["O", 0.647, 0.3409, 0.6374], ["O", 0.6812, 0.6969, 0.0956], ["O", 0.3241, 0.9409, 0.2517], ["O", 0.5715, 0.1452, 0.6047], ["Ga", 0.1128, 0.4746, 0.3903], ["Ga", 0.6893, 0.1038, 0.7001], ["Ga", 0.8551, 0.5938, 0.319], ["Ga", 0.1806, 0.9497, 0.339], ["O", 0.4788, 0.5956, 0.1395], ["Y", 0.9478, 0.237, 0.7619], ["N", 0.2112, 0.5421, 0.2786], ["Y", 0.4353, 0.0155, 0.5951], ["Y", 0.4617, 0.5359, 0.9614], ["O", 0.8542, 0.9433, 0.1151], ["O", 0.9199, 0.0524, 0.3807], ["Y", 0.5689, 0.2701, 0.0929], ["Ga", 0.9357, 0.0174, 0.2189], ["O", 0.9692, 0.7588, 0.5579], ["N", 0.9789, 0.1726, 0.1781], ["Ga", 0.1447, 0.0447, 0.5787], ["O", 0.7289, 0.1639, 0.0764], ["Ga", 0.1277, 0.6059, 0.1529], ["O", 0.343, 0.3047, 0.3811], ["Ga", 0.7875, 0.3051, 0.5625], ["O", 0.982, 0.7791, 0.9394], ["O", 0.134, 0.5617, 0.0017], ["Ga", 0.0332, 0.1788, 0.3428], ["Y", 0.6231, 0.527, 0.6288], ["O", 0.4826, 0.4633, 0.5106], ["O", 0.3537, 0.8871, 0.9392], ["O", 0.1591, 0.2954, 0.9996], ["O", 0.6257, 0.1405, 0.8481], ["O", 0.3309, 0.32, 0.6725], ["Ga", 0.7268, 0.7617, 0.4229], ["O", 0.3928, 0.3982, 0.1051], ["O", 0.5645, 0.3463, 0.2723], ["O", 0.9058, 0.3002, 0.9391], ["O", 0.7625, 0.8043, 0.9004], ["O", 0.9838, 0.5721, 0.4182], ["Y", 0.2305, 0.2219, 0.8196], ["Y", 0.4616, 0.0281, 0.9018], ["Y", 0.5018, 0.2774, 0.7599], ["O", 0.3014, 0.5999, 0.8333], ["Y", 0.0194, 0.4404, 0.9293], ["O", 0.1234, 0.1681, 0.6702], ["N", 0.1604, 0.7947, 0.3947], ["O", 0.0605, 0.3223, 0.3999], ["O", 0.473, 0.1314, 0.1825], ["Y", 0.7576, 0.02, 0.9571], ["O", 0.404, 0.2339, 0.9432], ["Y", 0.9231, 0.5741, 0.6154], ["Ga", 0.7131, 0.3966, 0.2899], ["Y", 0.0459, 0.9414, 0.8566], ["O", 0.7613, 0.6134, 0.4837], ["O", 0.315, 0.6981, 0.604], ["O", 0.4486, 0.1061, 0.4148], ["O", 0.7367, 0.3001, 0.4148], ["Y", 0.4049, 0.4776, 0.2857], ["Ga", 0.0102, 0.7398, 0.3987], ["O", 0.6296, 0.8007, 0.3032], ["Y", 0.2413, 0.9042, 0.0884], ["Ga", 0.7344, 0.5187, 0.0775], ["O", 0.5319, 0.7026, 0.8832], ["Ga", 0.8586, 0.2467, 0.0867], ["O", 0.4921, 0.4659, 0.771], ["O", 0.7592, 0.9675, 0.7283], ["O", 0.0899, 0.3522, 0.7815], ["Y", 0.5334, 0.283, 0.4641], ["O", 0.8585, 0.5691, 0.9809], ["N", 0.4266, 0.6679, 0.3497], ["O", 0.6236, 0.4396, 0.0056], ["Y", 0.6674, 0.8053, 0.7139], ["Ga", 0.4418, 0.732, 0.4966], ["O", 0.1584, 0.0554, 0.966], ["O", 0.5897, 0.9327, 0.0176], ["Ga", 0.2716, 0.6992, 0.3048], ["O", 0.9703, 0.6234, 0.1891], ["O", 0.7284, 0.8656, 0.5326], ["O", 0.0324, 0.9534, 0.6553], ["Ga", 0.6149, 0.7845, 0.9812], ["Ga", 0.5752, 0.6666, 0.2383], ["Y", 0.2075, 0.2907, 0.5303], ["Ga", 0.3544, 0.169, 0.2964], ["Ga", 0.1134, 0.1578, 0.0821], ["Ga", 0.8726, 0.68, 0.8601], ["O", 0.7817, 0.6399, 0.7312], ["O", 0.3747, 0.1132, 0.755], ["O", 0.8273, 0.1606, 0.6234], ["Y", 0.3797, 0.7764, 0.7866], ["Ga", 0.3038, 0.2881, 0.0659], ["O", 0.92, 0.0745, 0.8669], ["O", 0.1811, 0.472, 0.5374], ["Y", 0.1521, 0.7939, 0.6069], ["N", 0.7149, 0.5526, 0.2545], ["N", 0.1615, 0.0931, 0.4164], ["O", 0.4671, 0.8824, 0.4704], ["O", 0.2183, 0.7347, 0.1469], ["Ga", 0.1475, 0.6571, 0.8701], ["Y", 0.5031, 0.9567, 0.2963], ["O", 0.8075, 0.3775, 0.1554], ["O", 0.0875, 0.9586, 0.2045], ["O", 0.5413, 0.6956, 0.6215], ["Y", 0.8726, 0.9694, 0.5584], ["O", 0.8686, 0.7641, 0.325], ["O", 0.2612, 0.9425, 0.6104], ["Y", 0.3371, 0.5099, 0.6532], ["Y", 0.8639, 0.76, 0.1017], ["O", 0.0183, 0.6045, 0.7861], ["O", 0.8862, 0.3923, 0.6349], ["O", 0.1772, 0.7978, 0.8036], ["O", 0.2425, 0.1837, 0.1787], ["O", 0.5102, 0.9142, 0.7463]]}, "run_times": ["r²SCAN and HSE06 on the channel's crystal in our DFT code (4 atoms): 11 s on 16 vCPUs (Intel Xeon).", "melt, quench and vibrations of the glass with PET-MAD, 6 runs (112 atoms): 2,056 to 2,208 s each on 4 vCPUs (AMD EPYC).", "r²SCAN relaxation of the glass in our DFT code, 6 runs (112 atoms): 217 to 766 s each on 16 vCPUs (Intel Xeon).", "levels of the glass in our DFT code, once with HSE06 and twice with dielectric-dependent PBE0, 6 runs (112 atoms): 439 to 732 s each on 16 vCPUs (Intel Xeon).", "melt and quench of the insulator on the channel with PET-MAD, 10 runs (293 atoms): 1,426 to 2,333 s each on 16 vCPUs (AMD EPYC).", "r²SCAN relaxation of the stack in our DFT code, 10 runs (383 atoms): 389 to 829 s each on 16 vCPUs (Intel Xeon)."]}